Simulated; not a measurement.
{"formula": "ScNiRh", "space_group": "Imma", "property": "relaxed structure and formation energy", "method": {"name": "r²SCAN", "program": "dft", "known_error": "On alloys and other crystals with few anions or none in our tests, it missed measured formation enthalpies by 0.05 eV per atom and volumes by 1.5% on average. Its competing phases and elements may have used any of our builds. Put on one zero, their energies agreed within 0.13 meV per atom in nine of ten, but about one magnetic run in fifty ended in another state."}, "notes": ["A learned potential took the relaxation's first steps, and DFT finished it. No distortion of lower symmetry was looked for, except any that an order of spins or orbitals brings, so the crystal may be unstable against one.", "The hull is built from a list of measured and predicted phases of these elements, in the same method. Most of those were relaxed by a learned potential and then loosely by DFT, which in a few left the potential's cell as it was.", "In our tests the cohesive energies of 22 transition metals missed by 0.4 eV per atom on average, and a compound carries its elements' errors in proportion.", "The states at the Fermi level are averaged over about 0.1 eV.", "The formation energy is relative to hcp Sc (ferromagnetic in r²SCAN, unlike the real metal; the moments lower that metal by about 40 meV per Sc atom), ferromagnetic fcc Ni and fcc Rh.", "Our list of phases has no other structure of this formula, so none was compared."], "values": {"formation_energy_eV_per_atom": -0.644, "energy_above_hull_meV_per_atom": 72, "cohesive_energy_eV_per_atom": 5.35, "band_gap_eV": 0.0, "states_at_fermi_level_per_eV_per_atom": 0.98, "unenhanced_sommerfeld_coefficient_mJ_per_K2_per_mol_of_atoms": 2.32, "density_g_per_cm3": 7.74, "volume_Å3_per_atom": 14.77, "magnetic_order": "none", "dimensions_of_bonding": 3, "is_polar": false, "nearest_neighbours_Å": {"Ni–Ni": 2.4, "Ni–Rh": 2.5, "Sc–Rh": 2.86}, "neighbours": {"Sc": "6 Rh (4 at 2.86 and 2 at 2.98 Å), 6 Ni (2 at 2.87 and 4 at 3.02 Å) and 4 Sc (2 at 3.03 and 2 at 3.11 Å)", "Ni": "2 Ni at 2.40 Å, 4 Rh at 2.50 Å and 6 Sc (2 at 2.87 and 4 at 3.02 Å) [icosahedron]", "Rh": "4 Ni at 2.50 Å, 2 Rh at 2.62 Å and 6 Sc (4 at 2.86 and 2 at 2.98 Å) [icosahedron]"}, "lowest_mixture_of_other_formulas": [{"formula": "ScRh", "space_group": "Pm-3m", "share_of_atoms": 0.667, "formation_energy_eV_per_atom": -1.075, "structure_is_from": "the Materials Project"}, {"formula": "Ni", "share_of_atoms": 0.333}], "energy_above_that_mixture_meV_per_atom": 72}, "structure": {"cell": {"a": 4.804, "b": 5.233, "c": 7.05}, "sites": [["Sc", "4e", 0, 0.25, 0.6195], ["Ni", "4c", 0.25, 0.25, 0.25], ["Rh", "4a", 0, 0, 0]], "relaxed_in": "r²SCAN", "before_relaxation": {"source": "a calculated one, made by putting other elements into a structure from the Materials Project or the Crystallography Open Database and relaxing it with the learned potential PET-OMat", "space_group": "Imma", "cell": {"a": 4.874, "b": 5.232, "c": 7.102}, "sites": [["Sc", "4e", 0, 0.25, 0.6204], ["Ni", "4c", 0.25, 0.25, 0.25], ["Rh", "4a", 0, 0, 0]]}}, "notes_on_the_results": {"notes": ["No lower state came from starting with parallel or opposed spins."]}, "run_times": {"relaxation_and_ground_state": ["r²SCAN single point, 13 runs: from 6 s (6 atoms, 384 k-points, light settings) to 31 s (12 atoms, 192 k-points, spin-polarised, light settings) on 4 vCPUs (AMD EPYC), summing to 3.5 min.", "r²SCAN single point, 3 runs (spin-polarised, light settings): from 12 s to 17 s (both of those: 12 atoms, 192 k-points) on 16 vCPUs (AMD EPYC), summing to 43 s.", "r²SCAN relaxation (6 atoms, 432 k-points, 5 steps): 13 s on 4 vCPUs (AMD EPYC).", "r²SCAN single point with band energies (6 atoms, 8×8×8 k-mesh, bands at 369 k-points): 7 s on 16 vCPUs (AMD EPYC).", "Together these used 28 vCPU-minutes."]}}